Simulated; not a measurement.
{"formula": "KLuPo2", "space_group": "R-3m", "property": "spin–orbit splittings at the band edges", "method": {"name": "r²SCAN with spin–orbit coupling", "program": "dft", "known_error": "In our tests on 11 semiconductors with no atom heavier than tellurium, r²SCAN's split-off energies were typically 5% under the measured ones (in Carrier and Wei, arXiv:cond-mat/0403409), while its gaps are usually too narrow, and its spin splittings have had only one test against measurement (Sakano et al., arXiv:1205.3005)."}, "notes": ["The bands, and so the gap, were made self-consistent with spin–orbit coupling, with no atom moved.", "The crystal has an inversion, which with time reversal keeps every level twofold, so no band's spins are split.", "Coordinates of k are in the reciprocal axes of the conventional cell.", "The remaining notes are on the crystal's structure and ground state.", "Nearly all the compounds of Po from which the hull is built are copies of like elements' compounds, so a missing competing phase is likelier than usual.", "Without spin–orbit coupling, the gap in r²SCAN+rVV10 of a compound of Pb, Bi or Po can be far wider than the real one, as it is in PbTe and Bi₂Te₃.", "With spin–orbit coupling a gap in r²SCAN+rVV10 is usually too narrow, so it needn't be nearer the real one than the gap without."], "values": {"r²SCAN_gap_without_the_coupling_eV": 1.44, "r²SCAN_gap_with_the_coupling_eV": 0.62, "valence_top_at": "Γ", "conduction_bottom_at": "zone-boundary point k = (0, 0.5, 1)", "valence_spin_splitting_meV": 0, "valence_spin_splitting_coefficient_α_eV_Å": 0, "conduction_spin_splitting_meV": 0, "conduction_spin_splitting_coefficient_α_eV_Å": 0}, "structure": {"cell": {"a": 4.489, "c": 24.852}, "sites": [["K", "3a", 0, 0, 0], ["Lu", "3b", 0, 0, 0.5], ["Po", "6c", 0, 0, 0.2367]], "relaxed_in": "r²SCAN+rVV10", "starting_structure": "a guess, made by putting other elements into another crystal's structure, with its cell estimated from like compounds, by learned potentials and a fit to DFT's volumes"}, "ground_state": {"method": "r²SCAN+rVV10", "program": "dft", "energy_above_hull_meV_per_atom": 0, "magnetic_order": "none"}, "notes_on_the_results": {"notes": ["Without the coupling, the valence edge at Γ has three levels within 541 meV. With it, the second pair of levels there lies 426 meV lower than the first, and the third 1.95 eV lower. The closest fit to one threefold level has a split-off energy of 1.67 eV. That doesn't count as a value, since levels so far apart may be unrelated, and fit by chance.", "Without the coupling, the conduction edge isn't a threefold level that lies clear of the other bands, so it gets no split-off energy."]}, "run_times": {"this_property": ["r²SCAN single point, 2 runs (4 atoms): 5 s (64 k-points) and 12 s (338 k-points) on 4 vCPUs (Intel Xeon).", "r²SCAN single point with band energies, 2 runs (4 atoms, 64 k-points): 6 s (bands at 8 k-points) and 12 s (bands at 51 k-points) on 4 vCPUs (Intel Xeon).", "r²SCAN+SOC single point with band energies (4 atoms, 64 k-points, with a search for the band edges over many further k-points): 3.7 min on 16 vCPUs (Intel Xeon).", "Together these used 62 vCPU-minutes."]}}